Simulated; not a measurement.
{"formula": "LaAuAs", "space_group": "P6_3/mmc", "property": "orbital make-up of the electronic states", "method": {"name": "r²SCAN, with Löwdin's projections of the states", "program": "our DFT code", "known_error": "In our tests on 61 crystals, our DFT code and VASP agreed within 0.05 eV on a centre and 1 point on a share nine times in ten, but another choice of orbitals often changes a share by 10 to 60% of itself, and typically moves a centre by 0.1 eV, or by 0.3 for an early metal's d and 0.7 for a metal's p."}, "notes": ["Our DFT code projects the states on free atoms' orbitals, made orthogonal by Löwdin's method, and our own script averages over energy, so counts and shares are approximate.", "A shell's centre is the mean energy of the middle 80% of its filled states, over all its element's atoms, and its marks are the means around their 10% and 90% points. Its count includes its share of the bonds, so a formally empty shell has one too.", "Energies are from the Fermi level, and states are counted down to −12 eV, or −17 for La 5d, As 4s and As 4p. A shell may have gaps between its marks, so its centre is a mean and needn't be a level. Weight in a distant band can pull a mark far out, and the centre too.", "Densities of states are of both spins, and are converged to about 5%, except beside narrow peaks and in dips. Those at the Fermi level are averaged over about 0.1 eV, so beside a steep edge they take in its tail.", "The rest of the states lies in shells that aren't named, such as most elements' outer s, or in no orbital, as between the atoms. Most metals' empty p shells aren't projected on, so their neighbours' counts and shares take in part of that weight.", "The d shell of La is wide enough to take in part of the neighbours' states, so its weight in the filled states and at the Fermi level can be too high.", "The f shell of La is empty in the free atom, so its count is mixed in from other states, and its weight in the filled states and at the Fermi level depends much on the projection.", "These states are calculated without spin–orbit coupling, which would split Au 5d."], "values": {"filled_shells": {"La 5d": {"electrons_per_atom": 2.1, "centre_eV": -3.03, "lower_mark_eV": null, "upper_mark_eV": -0.5}, "La 4f": {"electrons_per_atom": 0.2, "centre_eV": -2.56, "lower_mark_eV": -5.8, "upper_mark_eV": -0.5}, "Au 5d": {"electrons_per_atom": 9.5, "centre_eV": -5.18, "lower_mark_eV": -6.0, "upper_mark_eV": -3.6}, "As 4s": {"electrons_per_atom": 1.6, "centre_eV": -11.44, "lower_mark_eV": -11.8, "upper_mark_eV": -7.3}, "As 4p": {"electrons_per_atom": 3.8, "centre_eV": -3.3, "lower_mark_eV": -6.1, "upper_mark_eV": -1.5}}, "states_at_the_fermi_level_per_eV_per_atom": 0.092, "mean_states_per_eV_per_atom_in_ranges_from_the_fermi_level": {"−1.5 to 0 eV": 0.28, "−0.3 to 0 eV": 0.2, "0 to 0.3 eV": 0.08, "0 to 1.5 eV": 0.65}, "shares_at_the_fermi_level_percent": {"La 5d": 50, "As 4p": 14, "La 4f": 7, "Au 5d": 7, "As 4s": 5, "the rest": 16}, "states_at_the_fermi_level_per_eV_per_atom_of_its_element": {"La 5d": 0.14, "La 4f": 0.02, "Au 5d": 0.019, "As 4s": 0.014, "As 4p": 0.04}}, "structure": {"cell": {"a": 4.488, "c": 16.602}, "sites": [["La", "2a", 0, 0, 0], ["La", "2b", 0, 0, 0.25], ["Au", "4f", "1/3", "2/3", 0.1527], ["As", "4f", "1/3", "2/3", 0.6081]], "relaxed_in": "r²SCAN", "starting_structure": "a calculated one from the Alexandria database"}, "ground_state": {"method": "r²SCAN", "program": "our DFT code", "energy_above_hull_meV_per_atom": 75, "magnetic_order": "none"}, "notes_on_the_results": {"notes": ["Part of La 5d lies far down, among the s bands, which pull its lower mark down to −8.1 eV, so that isn't given as a value.", "Within 1.5 eV of the Fermi level the density of states, per eV and atom and averaged over about 0.1 eV, is highest (1.86) at the upper end of that range. Within 1.5 eV of the Fermi level it is lowest (0.070) at +0.10 eV."]}, "run_times": {"this_property": ["Our DFT code, r²SCAN single point with density of states (12 atoms, 243 k-points, 1,156-point k-mesh for the density of states): 40 s on 16 vCPUs (Intel Xeon)."]}}